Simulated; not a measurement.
{"property": "how strain changes a hop's barrier", "host": "fcc Ag", "formula": "Ag", "defect": "Co on a site of Ag paired with a vacancy of Ag", "symbol": "Co_Ag–v_Ag", "method": "Plane-wave PAW DFT, in a supercell of 108 sites with 4×4×4 k-points, Methfessel–Paxton smearing of 0.2 eV and the defect's own symmetry, at 0 K and without vibrations, dispersion or spin–orbit coupling. The starts are the lowest form and the highest saddle of the lowest path for long-range travel that a search with elastic bands had found in r²SCAN, without strain and with an older build. That path keeps the vacancy within 4.2 Å of the guest. PBEsol relaxed the atoms to 0.005 eV/Å without strain, and to 0.01 at each strain of the series. The saddle, to twice those forces, came from a minimum-mode search on 2×2×2 k-points that tested its curvature and order once but not its ends, and was mostly followed by relaxations across that mode and our own Newton steps along it. r²SCAN and RPBE each moved the atoms again, without strain. Each method has its own lattice and elastic constants, and its cutoff's middle is 390 eV in PBEsol, 570 eV in r²SCAN and 390 eV in RPBE. Each relaxed cell was searched for lower electronic states of that symmetry. A strained one starts from the unstrained structure and magnetic order, so another form may come lower under strain. Dipoles come from the stress less the perfect supercell's, averaged over the defect's own symmetry.", "known_error": "This kind missed its check against measurements. The main methods missed five measured migration volumes, all small and four of them in metals, by 93% of their mean size on average, and one in its sign. PBEsol came within 15% on average of ten activation volumes of diffusion in Cu, Ag, Au and Al, but those are mostly the vacancy's formation. Five interstitials' anisotropies at rest in bcc metals came within 4% on average, though four were measured only as one range. No compound or saddle's anisotropy was checked. The k-mesh suits the barrier and the migration volume, in which its error mostly cancels, but is coarse for each state's own relaxation volume and dipole. ", "definitions": "Strain and stress are positive in tension. The conventional cell's a lies along x and its b in the plane of x and y, and tensors are listed as xx, yy, zz, yz, xz and xy. The elastic dipole is minus the formation energy's slope in the strain, with the atoms' chemical potentials fixed. The relaxation volume is that energy's slope in the pressure, where 1 Å³ is 6.24 meV/GPa. It's the crystal's change of volume at a fixed number of sites. An atom's listed neighbours are only its nearest, and may leave out bonds that are over about a tenth longer. So these volumes and the series leave out the new site that a vacancy's atom may take elsewhere, which its formation volume and enthalpy would include. The barrier is the saddle's energy over the lowest form's, which needn't lie beside it, and leaves out the defect's formation. The migration dipole is the saddle's less the mean over the lowest form's orientations, and a positive migration volume means that pressure raises the barrier. Under biaxial strain the crystal is a film on the named plane with a free face, and under uniaxial stress a bar along the named direction with free sides, both by linear elasticity. Slopes are for the printed orientation under each equivalent plane or direction. The series takes at each sign the one that lowers the energy most, as if the defect could turn, and does so for the form and the saddle separately, so it gives the easiest copy of this hop, which needn't be enough for long-range travel. The barrier's slopes hold only while a strain splits the lowest form's orientations by less than kT.", "notes": ["In this host even 6×6×6 k-points leave a solute's relaxation volume somewhat uncertain. ", "Another saddle on the path lay within 0.15 eV of this one, and could become the highest under strain.", "Another form lay within 0.15 eV of the lowest, and could fall below it under strain.", "Another path's top lay within 0.15 eV of this saddle, and could come lower under strain."], "host_crystal": {"space_group": "Fm-3m", "a_b_c_Å": {"PBEsol": [4.054, 4.054, 4.054], "r²SCAN": [4.105, 4.105, 4.105], "RPBE": [4.211, 4.211, 4.211]}, "volume_per_atom_Å3": {"PBEsol": 16.65, "r²SCAN": 17.29, "RPBE": 18.67}, "bulk_modulus_GPa": {"PBEsol": 119, "r²SCAN": 103, "RPBE": 74}, "elastic_constants_in_PBEsol_GPa": {"C11": 144, "C12": 106, "C44": 53}}, "lowest_form": {"structure_in_PBEsol": {"point_group_within_0.04_Å": "4mm", "in_words": "One Co has 12 Ag at 2.81 to 2.83 Å, and lies on a site of Ag, which in the perfect crystal has 12 neighbours at a mean 2.87 Å. A site of Ag, which in the perfect crystal has 12 neighbours at a mean 2.87 Å, is empty, with 12 Ag at 2.81 to 2.83 Å from its middle. The largest moments, in μB, are 1.68 on Co.", "nearest_atoms_Å": ["Co 2.02 0.00 0.00", "Ag 0.02 1.97 0.00", "Ag 0.02 0.00 1.97", "Ag 2.02 1.98 1.98", "Ag 0.02 -1.97 0.00", "Ag 2.02 -1.98 1.98", "Ag 0.02 0.00 -1.97", "Ag 2.02 1.98 -1.98", "Ag 2.02 -1.98 -1.98", "Ag -2.01 1.99 1.99", "Ag -2.01 -1.99 1.99", "Ag -2.01 1.99 -1.99", "Ag -2.01 -1.99 -1.99", "Ag 4.03 1.99 0.00", "Ag 4.03 0.00 1.99", "Ag 4.03 -1.99 0.00", "Ag 4.03 0.00 -1.99", "Ag -4.02 2.00 0.00", "Ag -4.02 0.00 2.00", "Ag -4.02 -2.00 0.00"]}, "change_in_the_cell's_moment_μB": {"PBEsol": 1.5, "r²SCAN": 2.0, "RPBE": 1.9}, "guest's_moment_μB": {"PBEsol": 1.7, "r²SCAN": 2.0, "RPBE": 1.9}, "Bader_charges_and_volumes_in_PBEsol": "Co +0.25 e and 13.2 Å³", "elastic_dipole_eV": {"PBEsol": [-8.0, -7.9, -7.9, 0.0, 0.0, 0.0], "r²SCAN": [-6.6, -6.5, -6.5, 0.0, 0.0, 0.0], "RPBE": [-4.9, -4.9, -4.9, 0.0, 0.0, 0.0]}, "relaxation_volume_Å3": {"PBEsol": -10.7, "r²SCAN": -10.1, "RPBE": -10.6}}, "saddle": {"structure_in_PBEsol": {"point_group_within_0.04_Å": "mmm", "in_words": "One Co lies between the sites, with 4 Ag at 2.56 Å. A site of Ag, which in the perfect crystal has 12 neighbours at a mean 2.87 Å, is empty, with 11 Ag at 2.71 to 2.94 Å from its middle. A second has the same distances. The largest moments, in μB, are 1.94 on Co.", "nearest_atoms_Å": ["Co 0.00 0.00 0.00", "Ag -1.01 -1.01 2.13", "Ag 1.01 1.01 2.13", "Ag -1.01 -1.01 -2.13", "Ag 1.01 1.01 -2.13", "Ag -2.91 -0.93 0.00", "Ag 0.93 2.91 0.00", "Ag 2.91 0.93 0.00", "Ag -0.93 -2.91 0.00", "Ag -3.00 3.00 0.00", "Ag 3.00 -3.00 0.00", "Ag -3.00 1.01 2.02", "Ag -1.01 3.00 2.02", "Ag 3.00 -1.01 2.02", "Ag 1.01 -3.00 2.02", "Ag -3.00 1.01 -2.02", "Ag -1.01 3.00 -2.02", "Ag 3.00 -1.01 -2.02", "Ag 1.01 -3.00 -2.02"]}, "change_in_the_cell's_moment_μB": {"PBEsol": 2.0, "r²SCAN": 2.1, "RPBE": 2.1}, "guest's_moment_μB": {"PBEsol": 1.9, "r²SCAN": 2.1, "RPBE": 2.0}, "Bader_charges_and_volumes_in_PBEsol": "Co +0.32 e and 16.0 Å³", "elastic_dipole_eV": {"PBEsol": [-7.1, -7.1, -1.6, 0.0, 0.0, -0.7], "r²SCAN": [-6.0, -6.0, -1.4, 0.0, 0.0, -0.6], "RPBE": [-4.5, -4.5, -0.3, 0.0, 0.0, -0.6]}, "relaxation_volume_Å3": {"PBEsol": -7.1, "r²SCAN": -6.9, "RPBE": -6.7}}, "hop": {"largest_moves_between_its_ends": "Co by (-2.1, 2.1, 0.0) Å", "barrier_eV": {"PBEsol": 0.91, "r²SCAN": 0.68, "RPBE": 0.66}, "migration_dipole_eV": {"PBEsol": [0.9, 0.9, 6.3, 0.0, 0.0, -0.7], "r²SCAN": [0.6, 0.6, 5.2, 0.0, 0.0, -0.6], "RPBE": [0.4, 0.4, 4.6, 0.0, 0.0, -0.6]}, "migration_volume_Å3": {"PBEsol": 3.6, "r²SCAN": 3.3, "RPBE": 3.9}, "slopes_of_the_barrier": {"meV_per_%_of_biaxial_strain": {"(1 1 1), (1 1 -1)": {"PBEsol": -39, "r²SCAN": -31, "RPBE": -29}, "(1 -1 -1), (1 -1 1)": {"PBEsol": -21, "r²SCAN": -15, "RPBE": -13}}, "meV_per_%_of_strain_under_uniaxial_stress": {"[1 0 0], [0 1 0]": {"PBEsol": 22, "r²SCAN": 19, "RPBE": 17}, "[0 0 1]": {"PBEsol": -56, "r²SCAN": -47, "RPBE": -42}}}, "classical_rates_with_an_assumed_prefactor_of_1e13_per_s": {"at_400_°C": {"log10_of_hops_per_s": {"PBEsol": 6.2, "r²SCAN": 7.9, "RPBE": 8.1}, "factor_at_1_GPa_of_pressure": {"PBEsol": 0.68, "r²SCAN": 0.7, "RPBE": 0.65}, "range_of_the_methods_in_decades": 1.9}}}, "agreement_of_the_methods": "Each of the defect's volumes and slopes has 3 methods. Of the 7 that aren't close to zero, they agree on every sign, and their range is a median 23% of the largest size.", "series_in_PBEsol": {"hydrostatic_pressure": {"volume_change_%": [-1.5, 0.0, 1.5], "pressure_GPa": [1.87, 0.0, -1.7], "lowest_form": {"mean_distance_from_Co_to_its_12_nearest_Ag_Å": [2.799, 2.813, 2.826], "mean_distance_from_an_empty_site_of_Ag_to_its_neighbours_Å": [2.809, 2.825, 2.841]}, "saddle": {"mean_distance_from_Co_to_its_4_nearest_Ag_Å": [2.55, 2.563, 2.576], "mean_distance_from_an_empty_site_of_Ag_to_its_neighbours_less_any_that_has_left_its_site_Å": [2.83, 2.845, 2.861]}, "barrier_eV": [0.947, 0.906, 0.866]}, "biaxial_strain_on_(1 1 1)_unless_another_is_named": {"strain_%": [-2.0, -1.0, 0.0, 1.0, 2.0], "stress_GPa": [-4.72, -2.18, 0.0, 1.84, 3.35], "volume_change_per_unit_strain": 1.12, "lowest_form": {"mean_distance_from_Co_to_its_12_nearest_Ag_Å": [2.792, 2.802, 2.813, 2.822, 2.832], "mean_distance_from_an_empty_site_of_Ag_to_its_neighbours_Å": [2.799, 2.812, 2.825, 2.839, 2.853]}, "saddle": {"plane": ["(1 -1 -1)", "(1 -1 -1)", null, "(1 1 1)", "(1 1 1)"], "mean_distance_from_Co_to_its_4_nearest_Ag_Å": [2.542, 2.552, 2.563, 2.572, 2.58], "mean_distance_from_an_empty_site_of_Ag_to_its_neighbours_less_any_that_has_left_its_site_Å": [2.82, 2.833, 2.845, 2.857, 2.868]}, "barrier_eV": [0.948, 0.927, 0.906, 0.871, 0.843]}, "uniaxial_stress_along_[1 0 0]_unless_another_is_named": {"strain_%": [-1.0, 0.0, 1.0], "stress_GPa": [-0.51, 0.0, 0.56], "volume_change_per_unit_strain": 0.15, "lowest_form": {"direction": ["[1 0 0]", null, "[0 1 0]"], "mean_distance_from_Co_to_its_12_nearest_Ag_Å": [2.811, 2.813, 2.814], "mean_distance_from_an_empty_site_of_Ag_to_its_neighbours_Å": [2.823, 2.825, 2.827]}, "saddle": {"direction": ["[1 0 0]", null, "[0 0 1]"], "mean_distance_from_Co_to_its_4_nearest_Ag_Å": [2.566, 2.563, 2.574], "mean_distance_from_an_empty_site_of_Ag_to_its_neighbours_less_any_that_has_left_its_site_Å": [2.844, 2.845, 2.847]}, "barrier_eV": [0.884, 0.906, 0.851]}}, "run_times": ["PBEsol relaxation and search for lower states of the perfect supercell, in the DFT code (108 atoms): 141 s on 16 vCPUs (AMD EPYC).", "PBEsol relaxation and search for lower states, in the DFT code (107 atoms): 433 s on 32 vCPUs (AMD EPYC).", "PBEsol relaxations and searches for lower states under strain of the perfect supercell, in the DFT code, 6 runs (108 atoms): 252 to 901 s each on 16 vCPUs (AMD EPYC).", "PBEsol relaxations and searches for lower states under strain, in the DFT code, 3 runs (107 atoms): 1,154 to 8,324 s each on 32 vCPUs (Intel Xeon).", "PBEsol saddle search, in the DFT code (107 atoms): 1,278 s on 32 vCPUs (Intel Xeon).", "PBEsol saddle search and search for lower states, in the DFT code (107 atoms): 446 s on 32 vCPUs (AMD EPYC).", "PBEsol saddle searches and searches for lower states under strain, in the DFT code, 3 runs (107 atoms): 672 to 2,094 s each on 32 vCPUs (AMD EPYC, Intel Xeon).", "r²SCAN relaxation and search for lower states of the perfect supercell, in the DFT code (108 atoms): 361 s on 16 vCPUs (Intel Xeon).", "r²SCAN relaxation and search for lower states, in the DFT code (107 atoms): 1,575 s on 32 vCPUs (Intel Xeon).", "r²SCAN saddle search and search for lower states, in the DFT code (107 atoms): 977 s on 32 vCPUs (AMD EPYC).", "RPBE relaxation and search for lower states of the perfect supercell, in the DFT code (108 atoms): 69 s on 16 vCPUs (AMD EPYC).", "RPBE relaxation and search for lower states, in the DFT code (107 atoms): 547 s on 32 vCPUs (Intel Xeon).", "RPBE saddle search and search for lower states, in the DFT code (107 atoms): 945 s on 32 vCPUs (Intel Xeon)."]}